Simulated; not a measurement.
{"formula": "C6H18Cl2N6Pt", "space_group": "P2_1/c", "property": "band gap", "method": {"name": "HSE06, without phonons or spin–orbit coupling, but for the values that name the coupling", "program": "dft", "known_error": "In our tests on crystals of molecules or rare-gas atoms, HSE06's gap was 2 to 4.6 eV narrower than our G₀W₀'s and 3.8 narrower than one measured band gap, though 0.3 above one edge of absorption."}, "notes": ["If this gap lies between the filled and the empty d levels of Pt, excitations within that shell can absorb light far below it.", "The change that spin–orbit coupling makes to the gap is from HSE06 made self-consistent with it.", "Coordinates of k are in the reciprocal axes of the conventional cell."], "values": {"band_gap_eV": 4.28, "gap_type": "indirect", "valence_top_at": "zone-boundary point k = (0.5, 0, 0)", "conduction_bottom_at": "Γ", "least_direct_gap_eV": 4.33, "least_direct_gap_at": "Γ", "band_gap_with_spin_orbit_eV": 4.25, "least_direct_gap_with_spin_orbit_eV": 4.29}, "structure": {"cell": {"a": 8.263, "b": 5.868, "c": 12.956, "beta": 105.84}, "sites": [["Pt", "2a", 0, 0, 0], ["C", "4e", 0.1918, 0.1512, 0.2201], ["C", "4e", 0.3347, 0.2357, 0.4065], ["C", "4e", 0.3989, 0.0427, 0.7579], ["N", "4e", 0.1172, 0.5246, 0.7575], ["N", "4e", 0.15, 0.1944, 0.1165], ["N", "4e", 0.3042, 0.2214, 0.7925], ["H", "4e", 0.0459, 0.6279, 0.7006], ["H", "4e", 0.1653, 0.5919, 0.8316], ["H", "4e", 0.1817, 0.1484, 0.596], ["H", "4e", 0.2162, 0.2137, 0.4272], ["H", "4e", 0.3271, 0.6156, 0.2391], ["H", "4e", 0.3975, 0.1171, 0.9505], ["H", "4e", 0.4132, 0.0846, 0.4319], ["H", "4e", 0.4346, 0.0957, 0.6863], ["H", "4e", 0.5135, 0.0128, 0.822], ["Cl", "4e", 0.2154, 0.7432, 0.0126]], "relaxed_in": "r²SCAN+rVV10", "starting_structure": "a measured one from the Crystallography Open Database"}, "ground_state": {"method": "r²SCAN+rVV10", "program": "dft", "energy_above_hull_meV_per_atom": 145, "band_gap_eV": 3.04, "band_gap_with_spin_orbit_eV": 3.0, "magnetic_order": "none"}, "run_times": {"this_property": ["HSE06 single point with band energies, 2 runs (66 atoms): 26 s (9 k-points, bands at 1 k-point) and 36 s (12 k-points, bands at 7 k-points) on 16 vCPUs (Intel Xeon).", "HSE06+SOC single point with band energies (66 atoms, 9 k-points, bands at 1 k-point): 68 s on 32 vCPUs (Intel Xeon).", "Together these used 53 vCPU-minutes."]}}